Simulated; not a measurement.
{"formula": "GeO2", "space_group": "P4_2/mnm", "property": "a dopant's or impurity's charge states, levels and formation energy", "of": {"defect": "Bi on Ge's site"}, "series": ["Guests on Ge's site in GeO2 (P4_2/mnm)", "Bi on Ge's site in different crystals"], "results": {"r²SCAN": {"method": {"name": "r²SCAN supercell at one k-point, searched from several starting structures in PBEsol, corrected for its size, and set against HSE06's band edges, with the energies of the states that are stable or nearly so from a larger supercell of 234 atoms", "program": "VASP 6.6.1 for the supercells and the alignment of the band edges, and our DFT code for the host's permittivities, gap in HSE06 and competing phases, with our own scripts for the search, the relaxations and the size correction", "known_error": "As it's run here, 16 levels of single donors were 0.12 eV from measured ones on average, or 39% of their mean depth. It gave no value for 4 more, which may be the harder ones. The tests of the method as it's run here weren't blind: the calculation, and our rules for which values count, were refined after results on those cases had been seen, though nothing was fitted to them. With earlier builds and no larger supercell, a blind test missed our pass mark on 20 donors, whose depths were 0.15 eV from measured ones on average (75% of the mean depth). Formation energies were checked only for 8 interstitial 3d metals in Si, and were 0.43 eV (16%) from measured ones on average, and mostly too low.", "formation_energies": "They are VASP's, all lowered by 0.35 eV, which is our DFT code's difference from it on single points at a charge of +1, each with its own elements. That is because VASP's PAW files here are lighter. The codes' difference can change with the guest's valence and bonds, so at another charge most of that shift may not apply."}, "values": {"host_band_gap_in_HSE06_eV": 3.76, "stable_charges": [1, 0, -1], "transition_levels": [{"charges": "+1/0", "above_valence_band_eV": 2.74, "below_conduction_band_eV": 1.02}, {"charges": "0/-1", "above_valence_band_eV": 3.1, "below_conduction_band_eV": 0.66}], "formation_energy_with_fermi_level_at_valence_band_top_eV": {"+1": 0.88, "0": 3.62, "-1": 6.71}, "formation_energy_with_fermi_level_in_mid_gap_eV": 2.75, "growth_for_these_energies": {"favours_the_defect": "most", "chemical_potentials_from_elements_at_0_K_eV": {"Bi": -1.87, "Ge": -3.25}, "in_equilibrium_with": ["O₂ gas at 1000 K and 1 bar", "solid Bi₄Ge₃O₁₂ from the Materials Project"]}, "unpaired_electrons": {"+1": 0, "0": 1, "-1": 0}}, "bader_charges": {"method": "Bader's partition of r²SCAN's density in our DFT code, on VASP's structures and spins, in units of e. They are usually much smaller than formal charges.", "by_the_cell's_charge": {"+1": {"guest": 2.79, "atom_that_it_replaces": 2.61, "nearest_neighbours": [{"element": "O", "count": 6, "mean_charge": -1.24, "in_the_perfect_crystal": -1.3}]}, "0": {"guest": 2.4, "atom_that_it_replaces": 2.61, "nearest_neighbours": [{"element": "O", "count": 6, "mean_charge": -1.27, "in_the_perfect_crystal": -1.3}]}, "−1": {"guest": 2.09, "atom_that_it_replaces": 2.61, "nearest_neighbours": [{"element": "O", "count": 6, "mean_charge": -1.32, "in_the_perfect_crystal": -1.3}]}}}, "second_code": {"method": "Our DFT code repeated the stable states in r²SCAN as single points on VASP's structures and spins, with its own PAW files and its own energies of the elements. It then searched each for a lower electronic state, with the spin free and the atoms held. The structures, the band edges, any change in a larger supercell and any hydrogen-like estimate are taken from the first calculation, so those aren't checked.", "levels_above_valence_band": {"(+1/0)": {"VASP_eV": 2.74, "dft_eV": 2.8, "difference_as_percent_of_the_gap": 1.5}, "(0/−1)": {"VASP_eV": 3.1, "dft_eV": 3.07, "difference_as_percent_of_the_gap": -0.8}}, "formation_energy_from_the_elements_in_mid_gap": {"VASP_eV": 4.48, "dft_eV": 4.14, "difference_as_percent": -7.7}, "search_by_charge": {"+1": "It found no state more than 0.05 eV lower.", "0": "It found no state more than 0.05 eV lower.", "−1": "It found no state more than 0.05 eV lower."}}, "g0w0": {"method": "Our DFT code ran G₀W₀ from r²SCAN, without spin–orbit coupling, on the host's own cell, with a k-mesh of 5×3×3, and on the defect's closed shells, with the supercell's 96 sites and one k-point. A closed shell's quasiparticle gives the level with the atoms held, and our own code corrects that for the cell's size, taking its charge as a point. VASP's energy of the relaxation that follows is added where an electron leaves, and subtracted where one arrives. A level that takes several electrons at once is the mean of its steps. These levels weren't converged in the cell's size or checked against measurements, and a d or f level can depend strongly on the functional from which G₀W₀ starts.", "host's_gap_eV": 4.47, "levels": {"(+1/0)": {"r²SCAN's_level_as_percent_of_HSE06's_gap": 73, "G₀W₀'s_level_above_its_valence_band_eV": 3.03, "as_percent_of_its_gap": 68, "steps": [{"from_charge": 1, "to_charge": 0, "G₀W₀'s_level_with_the_atoms_held_eV": 4.01, "r²SCAN's_relaxation_energy_eV": 0.9, "change_in_a_larger_supercell_eV": -0.08}]}, "(0/−1)": {"r²SCAN's_level_as_percent_of_HSE06's_gap": 83, "G₀W₀'s_level_above_its_valence_band_eV": 3.28, "as_percent_of_its_gap": 73, "steps": [{"from_charge": -1, "to_charge": 0, "G₀W₀'s_level_with_the_atoms_held_eV": 2.45, "r²SCAN's_relaxation_energy_eV": 0.94, "change_in_a_larger_supercell_eV": -0.11}]}}}}, "HSE06": {"method": {"name": "HSE06 supercell at one k-point, with the atoms relaxed from where r²SCAN left them after a search in PBEsol, and corrected for its size, with r²SCAN's changes of energy in a larger supercell of 234 atoms", "program": "Our DFT code, after the semilocal runs in VASP 6.6.1, with our own scripts for the search, the relaxations and the size correction", "known_error": "As it's run here, 19 levels of single donors were 0.10 eV from measured ones on average, or 32% of their mean depth. It gave no value for 1 more, which may be the harder ones. The tests of the method as it's run here weren't blind: the calculation, and our rules for which values count, were refined after results on those cases had been seen, though nothing was fitted to them. With an earlier build of VASP, no larger supercell and the atoms held, a blind test missed our pass mark on 20 donors, whose depths were 0.13 eV from measured ones on average (59% of the mean depth)."}, "values": {"host_band_gap_eV": 3.78, "stable_charges": [1, 0, -1], "transition_levels": [{"charges": "+1/0", "above_valence_band_eV": 2.8, "below_conduction_band_eV": 0.97}, {"charges": "0/-1", "above_valence_band_eV": 2.96, "below_conduction_band_eV": 0.82}], "capture_of_a_carrier": {"charge_before": 0, "captures": "hole", "zero_phonon_line_eV": 2.8, "relaxation_energy_eV": 1.08, "mean_phonon_energy_meV": 85, "huang_rhys_factor": 12.7, "classical_barrier_to_nonradiative_capture_eV": 0.69, "emission_peak_if_radiative_eV": 1.73, "emission_width_at_300_K_eV": 0.74}}}, "DD-RSH-CAM": {"method": {"name": "DD-RSH-CAM supercell at one k-point, with the atoms relaxed from where r²SCAN left them after a search in PBEsol, and corrected for its size, with r²SCAN's changes of energy in a larger supercell of 234 atoms", "program": "Our DFT code, after the semilocal runs in VASP 6.6.1, with our own scripts for the search, the relaxations and the size correction", "known_error": "As it's run here, 20 levels of single donors were 0.15 eV from measured ones on average, or 50% of their mean depth, and mostly too deep. The tests of the method as it's run here weren't blind: the calculation, and our rules for which values count, were refined after results on those cases had been seen, though nothing was fitted to them. With an earlier build of VASP, no larger supercell and the atoms held, a blind test missed our pass mark on 17 donors, whose depths were 0.19 eV from measured ones on average (79% of the mean depth)."}, "values": {"host_band_gap_eV": 5.19, "stable_charges": [1, 0, -1], "transition_levels": [{"charges": "+1/0", "above_valence_band_eV": 3.85, "below_conduction_band_eV": 1.34}, {"charges": "0/-1", "above_valence_band_eV": 3.96, "below_conduction_band_eV": 1.23}], "capture_of_a_carrier": {"charge_before": 0, "captures": "hole", "zero_phonon_line_eV": 3.85, "relaxation_energy_eV": 1.19, "mean_phonon_energy_meV": 86, "huang_rhys_factor": 13.8, "classical_barrier_to_nonradiative_capture_eV": 1.5, "emission_peak_if_radiative_eV": 2.67, "emission_width_at_300_K_eV": 0.78}}}}, "formation_energy_from_the_elements_in_mid_gap": {"about": "The guest comes from its element at 0 K, and any atom that it replaces returns to its own, so no compound limits their chemical potentials. The Fermi level is in the middle of HSE06's gap, and each method has its own lowest charge there. The elements have r²SCAN's structures and magnetic orders in each method, but for weak moments and moves worth under 0.05 eV, and any change that r²SCAN found in a larger supercell is added in each. Unless it's noted otherwise, the r²SCAN and rev-vdW-DF2 values are VASP's, shifted by our DFT code's difference from it on single points in r²SCAN. The HSE06 value comes from the same code and supercells as its levels, with no dispersion forces. The rev-vdW-DF2 value comes from single points in VASP on r²SCAN's structures and spins, at each charge within 0.5 eV of the lowest in r²SCAN. HSE06's and rev-vdW-DF2's formation energies haven't been checked against measurements. The shift of VASP's values is 0.35 eV downwards.", "r²SCAN": {"program": "VASP, shifted towards our DFT code", "charge": 1, "energy_eV": 4.14}, "HSE06": {"program": "our DFT code", "charge": 1, "energy_eV": 4.27, "by_charge_with_fermi_level_at_valence_band_top_eV": {"+1": 2.38, "0": 5.19, "−1": 8.15}}, "rev-vdW-DF2": {"program": "VASP, shifted towards our DFT code", "charge": 1, "energy_eV": 4.29}, "agreement": {"on_the_sign": "they agree", "spread_eV": 0.15, "spread_as_percent_of_the_mean_size": 4}}, "explaining_quantities": {"about": "These are for the first supercell, and the charges that came out stable, except those whose energy is only an estimate. Each functional relaxes from the last one's structure, and stops once it's predicted to gain under 8 meV more (16 in r²SCAN, after its first step), so distances may be a few hundredths of an Å off its own minimum, or still the last one's. One k-point can split bonds that should be equal, by as much as 6% for a soft centre in a narrow gap, and so a splitting of that size doesn't show a real distortion. A guest's move off its site may be false too. Orbitals are Kohn–Sham ones at the supercell's one k-point, which misses the band edges, and count from that functional's own valence-band top with no correction for the cell's charge, so they aren't transition levels. The nearest atoms needn't all be bonded.", "host_band_edges_on_r²SCAN's_structure_with_the_mean_potentials_aligned": {"r²SCAN": {"valence_band_top_eV": 0.0, "conduction_band_bottom_eV": 2.48}, "HSE06": {"valence_band_top_eV": -0.94, "conduction_band_bottom_eV": 2.82}}, "host_static_permittivity_in_r²SCAN_principal_values": [10.5, 14.3, 14.3], "r²SCAN": {"moments_and_shares": "within VASP's atomic spheres", "nearest_atoms_of_the_replaced_atom_Å": {"O": [1.88, 1.88, 1.88, 1.88, 1.9, 1.9]}, "by_charge": {"+1": {"no_atom_moved_in_this_functional": true, "nearest_atoms_Å": {"O": [2.03, 2.03, 2.04, 2.04, 2.04, 2.04]}, "guest_off_its_site_Å": 0.0, "largest_move_of_a_host_atom_Å": 0.17, "the_cell's_moment_μB": 0, "highest_filled_orbital": {"eV": -0.25, "percent_on_the_guest": 0}, "lowest_empty_orbital": {"eV": 2.31, "percent_on_the_guest": 29}}, "0": {"nearest_atoms_Å": {"O": [2.1, 2.1, 2.13, 2.13, 2.13, 2.13]}, "guest_off_its_site_Å": 0.0, "largest_move_of_a_host_atom_Å": 0.26, "the_cell's_moment_μB": 1, "moment_on_the_guest_μB": 0.2, "highest_filled_orbital": {"eV": 1.68, "percent_on_the_guest": 29}, "lowest_empty_orbital": {"eV": 2.26, "percent_on_the_guest": 28}}, "-1": {"nearest_atoms_Å": {"O": [2.15, 2.15, 2.17, 2.18, 2.23, 2.23]}, "guest_off_its_site_Å": 0.19, "largest_move_of_a_host_atom_Å": 0.42, "the_cell's_moment_μB": 0, "highest_filled_orbital": {"eV": 1.86, "percent_on_the_guest": 27}, "lowest_empty_orbital": {"eV": 3.69, "percent_on_the_guest": 1}}}}, "HSE06": {"moments_and_shares": "Hirshfeld's and Voronoi's, in our DFT code", "nearest_atoms_of_the_replaced_atom_Å": {"O": [1.88, 1.88, 1.88, 1.88, 1.91, 1.91]}, "by_charge": {"+1": {"nearest_atoms_Å": {"O": [2.02, 2.02, 2.02, 2.02, 2.03, 2.03]}, "guest_off_its_site_Å": 0.0, "largest_move_of_a_host_atom_Å": 0.16, "the_cell's_moment_μB": 0, "highest_filled_orbital": {"eV": -0.26, "percent_on_the_guest": 0}, "lowest_empty_orbital": {"eV": 3.82, "percent_on_the_guest": 25}}, "0": {"nearest_atoms_Å": {"O": [2.1, 2.1, 2.11, 2.11, 2.11, 2.11]}, "guest_off_its_site_Å": 0.0, "largest_move_of_a_host_atom_Å": 0.25, "the_cell's_moment_μB": 1, "moment_on_the_guest_μB": 0.26, "highest_filled_orbital": {"eV": 2.25, "percent_on_the_guest": 26}, "lowest_empty_orbital": {"eV": 3.62, "percent_on_the_guest": 26}}, "-1": {"nearest_atoms_Å": {"O": [2.16, 2.16, 2.17, 2.17, 2.22, 2.22]}, "guest_off_its_site_Å": 0.16, "largest_move_of_a_host_atom_Å": 0.4, "the_cell's_moment_μB": 0, "highest_filled_orbital": {"eV": 2.25, "percent_on_the_guest": 25}, "lowest_empty_orbital": {"eV": 5.03, "percent_on_the_guest": 1}}}}, "DD-RSH-CAM": {"moments_and_shares": "Hirshfeld's and Voronoi's, in our DFT code", "nearest_atoms_of_the_replaced_atom_Å": {"O": [1.87, 1.87, 1.87, 1.87, 1.92, 1.92]}, "by_charge": {"+1": {"nearest_atoms_Å": {"O": [2.02, 2.02, 2.02, 2.02, 2.03, 2.03]}, "guest_off_its_site_Å": 0.0, "largest_move_of_a_host_atom_Å": 0.15, "the_cell's_moment_μB": 0, "highest_filled_orbital": {"eV": -0.26, "percent_on_the_guest": 0}, "lowest_empty_orbital": {"eV": 5.43, "percent_on_the_guest": 24}}, "0": {"nearest_atoms_Å": {"O": [2.11, 2.11, 2.11, 2.11, 2.11, 2.11]}, "guest_off_its_site_Å": 0.0, "largest_move_of_a_host_atom_Å": 0.25, "the_cell's_moment_μB": 1, "moment_on_the_guest_μB": 0.25, "highest_filled_orbital": {"eV": 2.69, "percent_on_the_guest": 28}, "lowest_empty_orbital": {"eV": 5.17, "percent_on_the_guest": 26}}, "-1": {"nearest_atoms_Å": {"O": [2.18, 2.18, 2.18, 2.18, 2.21, 2.22]}, "guest_off_its_site_Å": 0.13, "largest_move_of_a_host_atom_Å": 0.4, "the_cell's_moment_μB": 0, "highest_filled_orbital": {"eV": 2.66, "percent_on_the_guest": 27}, "lowest_empty_orbital": {"eV": 6.56, "percent_on_the_guest": 0}}}}}, "structure": {"host": {"relaxed_in": "r²SCAN", "relaxed_by": "our DFT code", "cell": {"a": 4.412, "c": 2.87}, "sites": [["Ge", "2a", 0, 0, 0], ["O", "4f", 0.3061, 0.3061, 0]], "starting_structure": "a measured one from the Crystallography Open Database"}, "defect_in_r²SCAN": {"supercell_vectors_Å": [[0.0, 8.823, -5.74], [8.823, 0.0, -5.74], [-8.823, 0.0, -5.74]], "the_16_nearest_atoms_from_the_guest_by_charge_Å": {"+1": [["O", 1.43, 1.44, 0.0], ["O", -1.44, -1.43, 0.0], ["O", 0.9, -0.91, 1.59], ["O", 0.9, -0.91, -1.59], ["O", -0.91, 0.9, -1.59], ["O", -0.91, 0.91, 1.59], ["Ge", 0.0, 0.0, -2.96], ["Ge", 0.0, 0.0, 2.96], ["O", 3.01, -1.31, 0.0], ["O", 1.32, -3.02, 0.0], ["O", -1.32, 3.02, 0.0], ["O", -3.02, 1.32, 0.0], ["O", 1.35, 1.36, -2.88], ["O", 1.35, 1.35, 2.88], ["O", -1.36, -1.35, -2.88], ["O", -1.36, -1.35, 2.88]], "0": [["O", -1.49, -1.48, 0.0], ["O", 1.48, 1.49, 0.0], ["O", 0.93, -0.93, -1.67], ["O", 0.93, -0.93, 1.67], ["O", -0.93, 0.93, -1.67], ["O", -0.93, 0.93, 1.67], ["Ge", 0.0, 0.0, -2.96], ["Ge", 0.0, 0.0, 2.97], ["O", 3.02, -1.32, 0.0], ["O", 1.32, -3.02, 0.0], ["O", -3.02, 1.32, 0.0], ["O", -1.33, 3.02, 0.0], ["O", 1.36, 1.36, -2.88], ["O", -1.37, -1.36, -2.88], ["O", 1.36, 1.36, 2.89], ["O", -1.37, -1.36, 2.89]], "-1": [["O", 1.34, 1.68, 0.0], ["O", -1.69, -1.34, 0.0], ["O", 0.84, -0.85, 1.82], ["O", 0.84, -0.85, -1.82], ["O", -1.05, 1.05, 1.66], ["O", -1.05, 1.05, -1.66], ["Ge", -0.14, 0.14, 2.96], ["Ge", -0.14, 0.14, -2.96], ["O", 2.87, -1.19, 0.0], ["O", 1.19, -2.88, 0.0], ["Ge", 2.11, -2.11, 1.48], ["Ge", 2.11, -2.11, -1.48], ["O", 1.23, 1.51, 2.89], ["O", 1.23, 1.51, -2.89], ["O", -1.52, -1.23, 2.89], ["O", -1.52, -1.23, -2.89]]}}}, "notes": {"on all the methods": ["Charges from +1 to −1 were calculated, in a supercell of 96 atoms whose images lie 10.5 Å apart. There, at one mean-value k-point, away from Γ, VASP relaxed 24 defect structures with PBEsol, and then, with r²SCAN, the best at each charge that the defect held. A relaxation stops, often at its first step in the second functional, once it is predicted to gain under 4 meV more in the first or 8 meV in the second (16 after its first step), and that gain is counted. One that runs out of steps may have up to 50 meV left. The size correction (after Kumagai and Oba) uses a static permittivity of 10.5 to 14.3 by axis. Of the structures in PBEsol, 12 began from random distortions, at charges of +1, 0 and −1. Where PBEsol left other forms near the best there, the lowest few were relaxed in r²SCAN too. That stage found no clearly lower state that is counted.", "Spin–orbit coupling is left out, and could move a level in the 6p shell of Bi by half an eV or more, though hardly one in its 6s shell.", "Only the nearest neighbours are listed, so longer bonds may be left out.", "Every value leaves out spin–orbit coupling, which in r²SCAN hardly changes the host's gap.", "The host was relaxed with its symmetry kept. On a coarser k-mesh that both codes took, VASP's gap with the supercell's PAW files differs from our DFT code's in HSE06 by −0.042 eV (−1.1%), and in DD-RSH-CAM by −0.134 eV (−2.6%). The conduction-band bottom is set by our DFT code's gap, so depths below it from VASP's cells would change by as much against VASP's own.", "DD-RSH-CAM's share of exact exchange comes from the electronic permittivity in r²SCAN, and wasn't made self-consistent. Fitted to the screening in the random-phase approximation on r²SCAN's bands, its inverse range is 1.53 Å⁻¹.", "The search can still miss a lower structure. In 91 settled defects of a random sample, twelve further random starting structures at each charge that they held lowered the least energy at some Fermi level by over 0.1 eV in 11, in r²SCAN's first supercell. The median of those falls was 0.4 eV (17% of the gap), and the largest 1.9 eV. Counting unstable charges too, 27 of 424 states fell by over 0.1 eV. This record's values include no such further random structures.", "To scale any error here, 0.1 eV is 2.7% of this crystal's gap in HSE06. The tests and other runs of ours that the methods' notes cite mostly used earlier builds of the programs."], "on r²SCAN": ["Aligned by the mean electrostatic potential, HSE06's valence-band top lies 0.94 eV below r²SCAN's, and its conduction-band bottom 0.34 eV above r²SCAN's, whose gap is 2.48 eV with the supercell's settings. Unless it is said below, a deep level stays put while those edges move, so its depth changes by that edge's shift.", "With r²SCAN, VASP also relaxed the states that are stable or nearly so in a larger supercell, of 234 atoms whose images lie 13.5 Å apart, and corrected them likewise. That changed their energies by −0.10 eV at +1, −0.18 eV at 0 and −0.29 eV at −1. The results include those changes, while the structures and the relaxation that follows a capture are the first cell's. Any other charge takes the change of the nearest one that was repeated. Counting from the valence-band top, the first cell alone gave (+1/0) at 2.82 eV; (0/−1) at 3.21 eV. A still larger cell might move (0/−1) by up to as much again, either way.", "At a charge of +1, it has 6 O at 2.04 Å, where Ge had 6 O at 1.88 to 1.91 Å. At a charge of 0, with one unpaired electron and 70% of the atoms' spin on one Bi and four O, it has 6 O at 2.10 to 2.13 Å, where Ge had 6 O at 1.88 to 1.91 Å. At a charge of −1, it has 6 O at 2.15 to 2.23 Å, where Ge had 6 O at 1.88 to 1.91 Å.", "Of that relaxation, 0.34 eV is the correction for the cell's size, mostly for the ions' polarisation beyond it. The motion and its forces are only those within the cell. By the forces that set off that motion, the phonons' mean energy is 85 meV, and so the Huang–Rhys factor is 12. That makes the band 0.69 eV wide at half its height in the cold, and 0.71 eV at 300 K. The two states' parabolas cross 0.75 eV up, which is the classical barrier to capture without light. Any error in HSE06's gap passes into these energies. Stiff modes rule the phonons' mean energy, so the Huang–Rhys factor is a lower bound. In our tests of an earlier version of this method in GaN, emission peaks were 0.15 to 0.9 eV too low, or 4 to 26% of its gap.", "O₂ is taken as no richer than at 1000 K and 1 bar, and all else is at 0 K.", "HSE06 often makes so wide a gap too narrow, by a few tenths of an eV or, in the widest, by over 2 eV, so levels may lie further from one edge or both than is given, and one just inside the true gap may be missed. The edges' error also passes into the formation energies of charged states, and of those with a shallow or localised carrier.", "The chemical potentials rest on energies at 0 K in r²SCAN, by our DFT code, of the elements, the host and any competing phases, each relaxed within its symmetry and searched for lower magnetic states in small cells. Those phases were picked from lists of known and predicted crystals by earlier calculations and learned potentials' estimates, so one may have been missed. Unmeasured cells that seem to be only the host with a little of the guest weren't counted."], "on HSE06": ["Our DFT code then relaxed the perfect cell and three of the defect's structures in HSE06, on the same lattice. The perfect cell's atoms moved by up to 0.01 Å, which gained 0.04 eV, and the defect's structures were given the same moves beforehand. The valence-band top and the gap of 3.78 eV are HSE06's by our DFT code for the crystal's own cell, whose atoms were relaxed likewise, but on a k-mesh and with its symmetry kept. That widened the gap by 0.02 eV.", "At each structure's end our DFT code searched for a lower electronic state, with the net spin free. The atoms were held in that search, so it can miss a state that is lower only once they have moved. For the states that count it found none more than 0.03 eV lower.", "With r²SCAN, VASP also relaxed the states that are stable or nearly so in a larger supercell, of 234 atoms whose images lie 13.5 Å apart, and corrected them likewise. That changed their energies by −0.10 eV at +1, −0.18 eV at 0 and −0.29 eV at −1. HSE06 wasn't run in that cell, and its energies at those charges are given the same changes. A still larger cell might move a level by up to as much again, either way. Any other charge takes the change of the nearest one that was repeated.", "As the Fermi level rises through the gap, the defect's charge goes from +1 to 0, then −1. (+1/0) lies 2.80 eV above the valence-band top and 0.97 eV below the conduction-band bottom. (0/−1) lies 2.96 eV above the valence-band top and 0.82 eV below the conduction-band bottom.", "At a charge of +1, it has 6 O at 2.03 Å, where Ge had 6 O at 1.87 to 1.92 Å. At a charge of 0, with one unpaired electron and 71% of the atoms' spin on one Bi and four O, it has 6 O at 2.11 Å, where Ge had 6 O at 1.87 to 1.92 Å. At a charge of −1, it has 6 O at 2.16 to 2.22 Å, where Ge had 6 O at 1.87 to 1.92 Å.", "The defect's own relaxation in HSE06 gained 0.03 eV at +1, 0.02 eV at 0 and 0.02 eV at −1.", "At a charge of 0 the defect can capture a hole from the valence-band top, which frees 2.80 eV. Of that relaxation, 0.35 eV is the correction for the cell's size, mostly for the ions' polarisation beyond it. The motion and its forces are only those within the cell. By the forces that set off that motion, the phonons' mean energy is 85 meV, and so the Huang–Rhys factor is 13. That makes the band 0.71 eV wide at half its height in the cold, and 0.74 eV at 300 K. The two states' parabolas cross 0.69 eV up, which is the classical barrier to capture without light. Any error in HSE06's gap passes into these energies. Stiff modes rule the phonons' mean energy, so the Huang–Rhys factor is a lower bound. This hybrid's light, as it's calculated here, wasn't checked against measurement.", "The charge 0 is stable by only 0.08 eV, which is within this method's error, so it may not be stable at all. HSE06 often makes so wide a gap too narrow, by a few tenths of an eV or, in the widest, by over 2 eV, so levels may lie further from one edge or both than is given, and one just inside the true gap may be missed."], "on DD-RSH-CAM": ["Our DFT code then relaxed the perfect cell and three of the defect's structures in DD-RSH-CAM, on the same lattice. The perfect cell's atoms moved by up to 0.01 Å, which gained 0.12 eV, and the defect's structures were given the same moves beforehand. The valence-band top and the gap of 5.19 eV are DD-RSH-CAM's by our DFT code for the crystal's own cell, whose atoms were relaxed likewise, but on a k-mesh and with its symmetry kept. That widened the gap by 0.04 eV. DD-RSH-CAM's share of exact exchange falls from 100% at short range to 25% at long range, which is the inverse of the crystal's electronic permittivity, and is half way between at 0.3 Å.", "At each structure's end our DFT code searched for a lower electronic state, with the net spin free. The atoms were held in that search, so it can miss a state that is lower only once they have moved. For the states that count it found none more than 0.03 eV lower.", "With r²SCAN, VASP also relaxed the states that are stable or nearly so in a larger supercell, of 234 atoms whose images lie 13.5 Å apart, and corrected them likewise. That changed their energies by −0.10 eV at +1, −0.18 eV at 0 and −0.29 eV at −1. DD-RSH-CAM wasn't run in that cell, and its energies at those charges are given the same changes. A still larger cell might move a level by up to as much again, either way. Any other charge takes the change of the nearest one that was repeated.", "As the Fermi level rises through the gap, the defect's charge goes from +1 to 0, then −1. (+1/0) lies 3.85 eV above the valence-band top and 1.34 eV below the conduction-band bottom. (0/−1) lies 3.96 eV above the valence-band top and 1.23 eV below the conduction-band bottom.", "That puts (+1/0) 1.02 eV and (0/−1) 0.66 eV below HSE06's conduction-band bottom.", "At a charge of +1, it has 6 O at 2.02 Å, where Ge had 6 O at 1.87 to 1.92 Å. At a charge of 0, with one unpaired electron and 74% of the atoms' spin on one Bi and four O, it has 6 O at 2.11 Å, where Ge had 6 O at 1.87 to 1.92 Å. At a charge of −1, it has 6 O at 2.18 to 2.22 Å, where Ge had 6 O at 1.87 to 1.92 Å.", "The defect's own relaxation in DD-RSH-CAM gained 0.05 eV at +1, 0.03 eV at 0 and 0.06 eV at −1.", "At a charge of 0 the defect can capture a hole from the valence-band top, which frees 3.85 eV. The atoms then move, by 1.1 amu^½ Å in mass-weighted distance, and give 1.19 eV to phonons, so the emission peaks at 2.67 eV. Of that relaxation, 0.37 eV is the correction for the cell's size, mostly for the ions' polarisation beyond it. The motion and its forces are only those within the cell. By the forces that set off that motion, the phonons' mean energy is 86 meV, and so the Huang–Rhys factor is 14. That makes the band 0.75 eV wide at half its height in the cold, and 0.78 eV at 300 K. The two states' parabolas cross 1.5 eV up, which is the classical barrier to capture without light. Any error in DD-RSH-CAM's gap passes into these energies. Stiff modes rule the phonons' mean energy, so the Huang–Rhys factor is a lower bound. This hybrid's light, as it's calculated here, wasn't checked against measurement.", "The charge 0 is stable by only 0.05 eV, which is within this method's error, so it may not be stable at all. In our tests on oxides of Zn, Cd or main-group metals, DD-RSH-CAM's gap was usually wider than the measured one, in nine of them by 0.7 eV on average. So this gap may be too wide, and levels may lie nearer one edge or both than is given."]}, "run_times": ["HSE06 single point, with a search for lower states, in our DFT code, 2 runs (96 atoms): 311 to 420 s each on 8 vCPUs (AMD EPYC, Intel Xeon).", "HSE06 relaxation, with a search for lower states, in our DFT code, 4 runs (96 atoms): 208 to 1,448 s each on 8 vCPUs (AMD EPYC).", "HSE06 band edges of the host in our DFT code (6 atoms): 5 s on 16 vCPUs (AMD EPYC).", "HSE06 relaxation of the host's own cell in our DFT code (6 atoms): 18 s on 8 vCPUs (AMD EPYC).", "HSE06 band edges of the host in our DFT code (6 atoms): 11 s on 8 vCPUs (AMD EPYC).", "DD-RSH-CAM single point, with a search for lower states, in our DFT code, 2 runs (96 atoms): 211 to 430 s each on 8 vCPUs (AMD EPYC).", "DD-RSH-CAM relaxation, with a search for lower states, in our DFT code, 4 runs (96 atoms): 293 to 7,075 s each on 8 vCPUs (AMD EPYC, Intel Xeon).", "DD-RSH-CAM band edges of the host in our DFT code (6 atoms): 8 s on 16 vCPUs (AMD EPYC).", "DD-RSH-CAM relaxation of the host's own cell in our DFT code (6 atoms): 23 s on 8 vCPUs (AMD EPYC).", "DD-RSH-CAM band edges of the host in our DFT code (6 atoms): 26 s on 8 vCPUs (AMD EPYC).", "HSE06 single point of a reference in our DFT code, 2 runs (2 atoms): 20 to 30 s each on 8 vCPUs (AMD EPYC).", "r²SCAN single point, with a search for lower states, in our DFT code, 4 runs (96 atoms): 49 to 187 s each on 8 vCPUs (AMD EPYC, Intel Xeon).", "r²SCAN single point of a reference in our DFT code, 2 runs (2 atoms): 4 to 5 s each on 8 vCPUs (AMD EPYC).", "G₀W₀ of the host in our DFT code (6 atoms): 15 s on 16 vCPUs (Intel Xeon).", "G₀W₀ of a doped supercell in our DFT code, 2 runs (96 atoms): 100 to 539 s each on 16 vCPUs (AMD EPYC, Intel Xeon)."]}